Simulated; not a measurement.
{"formula": "HfZn2", "space_group": "Fd-3m", "property": "orbital make-up of the electronic states", "method": {"name": "r²SCAN, with Löwdin's projections of the states", "program": "our DFT code", "known_error": "In our tests on 61 crystals, our DFT code and VASP agreed within 0.05 eV on a centre and 1 point on a share nine times in ten, but another choice of orbitals often changes a share by 10 to 60% of itself, and typically moves a centre by 0.1 eV, or by 0.3 for an early metal's d and 0.7 for a metal's p."}, "notes": ["Our DFT code projects the states on free atoms' orbitals, made orthogonal by Löwdin's method, and our own script averages over energy, so counts and shares are approximate.", "A shell's centre is the mean energy of the middle 80% of its filled states, over all its element's atoms, and its marks are the means around their 10% and 90% points. Its count includes its share of the bonds, so a formally empty shell has one too.", "In our tests against measurement (in arXiv:1505.05245 and arXiv:2007.11150), r²SCAN put the d states of Zn and Cd 1.6 to 3.2 eV too high.", "Energies are from the Fermi level, and states are counted down to −17 eV. A shell may have gaps between its marks, so its centre is a mean and needn't be a level. Weight in a distant band can pull a mark far out, and the centre too.", "Densities of states are of both spins, and are converged to about 5%, except beside narrow peaks and in dips. Those at the Fermi level are averaged over about 0.1 eV, so beside a steep edge they take in its tail.", "The rest of the states lies in shells that aren't named, such as most elements' outer s, or in no orbital, as between the atoms. Most metals' empty p shells aren't projected on, so their neighbours' counts and shares take in part of that weight.", "These states are calculated without spin–orbit coupling, which would split Hf 5d.", "The remaining notes are on the crystal's structure and ground state.", "r²SCAN can give a metal moments that are too large, or that the real one lacks, and can choose the wrong order."], "values": {"filled_shells": {"Hf 5d": {"electrons_per_atom": 3.6, "centre_eV": -1.88, "lower_mark_eV": -6.0, "upper_mark_eV": -0.5}, "Zn 3d": {"electrons_per_atom": 9.9, "centre_eV": -7.53, "lower_mark_eV": -8.1, "upper_mark_eV": -7.0}}, "states_at_the_fermi_level_per_eV_per_atom": 0.45, "mean_states_per_eV_per_atom_in_ranges_from_the_fermi_level": {"−1.5 to 0 eV": 0.61, "−0.3 to 0 eV": 0.35, "0 to 0.3 eV": 0.56, "0 to 1.5 eV": 0.43}, "shares_at_the_fermi_level_percent": {"Hf 5d": 63, "Zn 3d": 2, "the rest": 35}, "states_at_the_fermi_level_per_eV_per_atom_of_its_element": {"Hf 5d": 0.84, "Zn 3d": 0.015}}, "structure": {"origin_choice": 2, "cell": {"a": 7.287}, "sites": [["Hf", "8a", 0.125, 0.125, 0.125], ["Zn", "16d", 0.5, 0.5, 0.5]], "relaxed_in": "r²SCAN", "starting_structure": "a measured one from the Crystallography Open Database"}, "ground_state": {"method": "r²SCAN", "program": "our DFT code", "energy_above_hull_meV_per_atom": 0, "magnetic_order": "ferromagnetic"}, "notes_on_the_results": {"notes": ["Within 1.5 eV of the Fermi level the density of states, per eV and atom and averaged over about 0.1 eV, is highest (1.02) at −0.85 eV. It stays above half of that from −1.53 to −0.53 eV. Within 1.5 eV of the Fermi level it is lowest (0.25) at +0.95 eV."]}, "run_times": {"this_property": ["Our DFT code, r²SCAN single point with density of states (6 atoms, 9×9×9 k-mesh, 16×16×16 k-mesh for the density of states, spin-polarised): 9 s on 16 vCPUs (AMD EPYC)."]}}